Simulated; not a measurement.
{"material": "amorphous Y₀.₆Dy₀.₄O₁.₅ on 4H-SiC", "family": "amorphous insulators on GaN and silicon carbide", "design": {"channel": "4H-SiC", "host": "Y", "guest": "Dy", "share": 0.4, "nitrogen": 0}, "what": "one cell of amorphous Y₀.₆Dy₀.₄O₁.₅", "formula": "Dy16Y24O60", "method": "Quenched from the melt with the learned potential PET-MAD, which also gave the vibrations, and relaxed with its cell in r²SCAN (our DFT code). The gap with vibrations is from one snapshot, so its difference from the gap at rest is noisy. A gap is at Γ. It passes over one filled level for every 20 anions, and up to as many empty ones that are spread over fewer than ten atoms. The optical permittivity is from r²SCAN in VASP.", "check_against_measurements": {"summary": "Barriers for holes were compared with 18 photoemission values from three groups, mostly of simple oxides on GaN. A change of insulator within one group's values was 0.63 eV off, against 1.03 eV for predicting no change, but among the metal oxides alone it was hardly better than predicting no change. Barriers for electrons failed the same check (1.6 eV off, no better than no change), and oxynitrides, the interface's own dipole and the other properties are unchecked.", "properties": {"barrier for holes": {"bar": "missed, with an error in a change of 0.63 eV, where 0.5 was allowed and predicting no change gives 1.03", "least_change_taken_as_resolved": "0.65 eV"}}, "failed": {"barrier for electrons": "an error in a change of 1.63 eV, against a bar of 0.50 and 1.60 for predicting no change"}}, "known_limit": "Against 12 measured cases on GaN and SiC, ten of this method's conduction edges were within about 0.8 eV, as often high as low. MgO's was about 3 eV too low, and that of an oxide of Al and Ti 1.5 eV too high. So a change in the barrier for electrons between insulators was no better than predicting none. Where our DFT code holds a lanthanide's 4f shell in the core, it uses pslibrary's PAW files with an added f projector. That projector was set by agreement with VASP, so a repeat in VASP isn't wholly independent.", "caveats": ["The learned potential treated Dy as Y. DFT has Dy with its 4f shell in the core, so the edges leave out any 4f levels.", "By our own rule, a cell is partly crystallised if its cations' strongest Bragg peak is over half a perfect crystal's. Glassy ones have 0.15 to 0.4 of it, and some lie between.", "The hybrid's gaps of these glasses can miss those of real films by about 2 eV either way. Silica's is 9.9 eV against a measured 8.9 (Afanas'ev and Stesmans, 2000), and MgO's barriers on GaN are 2.3 eV for holes and 0.1 for electrons, against a measured 1.2 and 2.8 (Supardan and colleagues, 2019)."], "quench_ps": 13.8, "partly_crystallised": false, "density_g_cm3": 6.241, "optical_permittivity_zz": 3.814, "gap_ev": {"r2scan": 3.767, "hse06": 4.759, "dielectric_dependent_pbe0": 5.601, "dielectric_dependent_pbe0_with_vibrations": 5.45}, "cations": {"Dy": {"anions_around": 6.062, "median_bond_angstrom": 2.279}, "Y": {"anions_around": 6.083, "median_bond_angstrom": 2.285}}, "largest_force_left_ev_angstrom": 0.036, "structure_from_learned_potential": {"lattice_angstrom": [[11.507, 0.0, 0.0], [0.0, 11.507, 0.0], [0.0, 0.0, 11.507]], "sites_fractional": [["Dy", 0.9054, 0.5207, 0.3831], ["O", 0.5975, 0.4288, 0.7377], ["O", 0.0036, 0.6221, 0.666], ["Y", 0.0163, 0.1573, 0.016], ["Dy", 0.2609, 0.2171, 0.508], ["Y", 0.5665, 0.26, 0.6187], ["Y", 0.1639, 0.4799, 0.2723], ["Y", 0.7478, 0.4937, 0.6248], ["O", 0.5945, 0.2352, 0.9708], ["O", 0.7179, 0.9409, 0.7761], ["O", 0.7248, 0.8028, 0.254], ["Y", 0.8336, 0.8891, 0.9107], ["O", 0.078, 0.5784, 0.4309], ["Y", 0.5906, 0.0625, 0.8688], ["O", 0.254, 0.0905, 0.9101], ["Y", 0.8944, 0.4332, 0.1075], ["Y", 0.3778, 0.7897, 0.9053], ["O", 0.4665, 0.8489, 0.4644], ["Dy", 0.3996, 0.6232, 0.1603], ["Y", 0.1039, 0.8223, 0.0403], ["O", 0.89, 0.3848, 0.5262], ["O", 0.2161, 0.828, 0.4679], ["Y", 0.178, 0.7384, 0.7019], ["O", 0.9521, 0.7285, 0.9653], ["Y", 0.844, 0.7001, 0.1396], ["Dy", 0.0921, 0.751, 0.3263], ["O", 0.6683, 0.28, 0.2589], ["O", 0.9189, 0.1043, 0.4209], ["Y", 0.537, 0.124, 0.3166], ["Dy", 0.7928, 0.2574, 0.4074], ["Dy", 0.1082, 0.0027, 0.7978], ["O", 0.5109, 0.6262, 0.3477], ["Y", 0.3169, 0.0571, 0.0875], ["O", 0.1683, 0.0774, 0.4003], ["Dy", 0.439, 0.3369, 0.0579], ["Dy", 0.2066, 0.5118, 0.9625], ["O", 0.9139, 0.107, 0.1798], ["Dy", 0.053, 0.9887, 0.5247], ["O", 0.179, 0.3324, 0.3838], ["O", 0.6492, 0.394, 0.4838], ["Dy", 0.7497, 0.04, 0.6217], ["O", 0.7714, 0.6599, 0.7553], ["O", 0.2638, 0.6465, 0.2978], ["O", 0.1875, 0.839, 0.8665], ["O", 0.2135, 0.9091, 0.1831], ["Y", 0.8785, 0.7604, 0.6021], ["Y", 0.9506, 0.2598, 0.6912], ["O", 0.7494, 0.883, 0.5155], ["O", 0.422, 0.1954, 0.1736], ["O", 0.3059, 0.5596, 0.5791], ["O", 0.1984, 0.5564, 0.7784], ["O", 0.3344, 0.3754, 0.8911], ["Y", 0.4012, 0.9663, 0.6115], ["O", 0.9434, 0.3525, 0.2796], ["O", 0.9689, 0.8329, 0.1938], ["Y", 0.3996, 0.488, 0.7356], ["Dy", 0.3589, 0.6877, 0.4576], ["O", 0.7245, 0.7746, 0.0101], ["O", 0.4018, 0.0969, 0.4517], ["O", 0.7733, 0.5167, 0.9739], ["O", 0.3799, 0.3037, 0.6452], ["O", 0.8639, 0.416, 0.7625], ["O", 0.0289, 0.469, 0.9829], ["O", 0.503, 0.7338, 0.0514], ["O", 0.0013, 0.9775, 0.9551], ["O", 0.6585, 0.1501, 0.4857], ["Y", 0.6404, 0.767, 0.4152], ["O", 0.4642, 0.6283, 0.84], ["Dy", 0.8549, 0.9549, 0.3011], ["Dy", 0.6154, 0.4681, 0.2981], ["O", 0.5237, 0.0805, 0.6917], ["Dy", 0.5968, 0.8913, 0.1165], ["O", 0.465, 0.9591, 0.9678], ["Dy", 0.3088, 0.9512, 0.3474], ["O", 0.3547, 0.8118, 0.7054], ["O", 0.7165, 0.0102, 0.0062], ["O", 0.8533, 0.2742, 0.0082], ["Y", 0.1253, 0.4895, 0.5932], ["O", 0.777, 0.5376, 0.2373], ["O", 0.2263, 0.0693, 0.6476], ["Y", 0.7377, 0.164, 0.1155], ["O", 0.6855, 0.0328, 0.2463], ["O", 0.0614, 0.2021, 0.8356], ["O", 0.4523, 0.9682, 0.2256], ["O", 0.2569, 0.6847, 0.0288], ["Y", 0.9307, 0.5762, 0.8462], ["O", 0.1314, 0.3066, 0.6372], ["O", 0.9402, 0.0726, 0.6613], ["Dy", 0.0588, 0.1916, 0.2941], ["O", 0.0347, 0.8625, 0.6772], ["O", 0.005, 0.5893, 0.2142], ["Y", 0.6374, 0.6397, 0.9136], ["O", 0.1567, 0.177, 0.1338], ["O", 0.9673, 0.8424, 0.4359], ["O", 0.2896, 0.4571, 0.1297], ["Y", 0.7229, 0.3433, 0.8732], ["O", 0.5291, 0.4812, 0.1303], ["O", 0.7776, 0.6318, 0.4886], ["Y", 0.2491, 0.2342, 0.7883], ["O", 0.7294, 0.2111, 0.7307]]}, "structure_after_r2scan": {"lattice_angstrom": [[11.275, 0.237, -0.013], [0.237, 11.615, -0.193], [-0.013, -0.193, 11.576]], "sites_fractional": [["Dy", 0.9017, 0.5156, 0.3848], ["O", 0.596, 0.4301, 0.7421], ["O", 0.9966, 0.6182, 0.664], ["Y", 0.026, 0.1568, 0.0134], ["Dy", 0.2573, 0.2123, 0.5144], ["Y", 0.5678, 0.2633, 0.6203], ["Y", 0.1717, 0.4722, 0.2751], ["Y", 0.746, 0.4963, 0.6278], ["O", 0.5991, 0.2338, 0.9653], ["O", 0.7335, 0.9403, 0.7714], ["O", 0.7286, 0.8066, 0.25], ["Y", 0.8394, 0.8813, 0.9101], ["O", 0.075, 0.5747, 0.4314], ["Y", 0.5964, 0.0601, 0.8668], ["O", 0.241, 0.098, 0.9174], ["Y", 0.8962, 0.4294, 0.1093], ["Y", 0.3793, 0.7951, 0.9077], ["O", 0.4598, 0.8477, 0.4537], ["Dy", 0.4014, 0.6279, 0.1611], ["Y", 0.1086, 0.8306, 0.042], ["O", 0.8914, 0.3855, 0.5264], ["O", 0.2086, 0.832, 0.4531], ["Y", 0.1797, 0.7291, 0.708], ["O", 0.9629, 0.7234, 0.9649], ["Y", 0.8486, 0.6954, 0.1359], ["Dy", 0.0838, 0.7374, 0.333], ["O", 0.6671, 0.2808, 0.2588], ["O", 0.9147, 0.1004, 0.4198], ["Y", 0.5357, 0.1291, 0.3164], ["Dy", 0.7893, 0.2589, 0.4091], ["Dy", 0.1056, 0.0013, 0.7913], ["O", 0.5076, 0.6263, 0.3466], ["Y", 0.3217, 0.0687, 0.0879], ["O", 0.1661, 0.0773, 0.4035], ["Dy", 0.4442, 0.3401, 0.0555], ["Dy", 0.2053, 0.5176, 0.97], ["O", 0.922, 0.1015, 0.1767], ["Dy", 0.0537, 0.9781, 0.5191], ["O", 0.1767, 0.3351, 0.3955], ["O", 0.6467, 0.3956, 0.4859], ["Dy", 0.7494, 0.0401, 0.6168], ["O", 0.7684, 0.6583, 0.7618], ["O", 0.2625, 0.6414, 0.3018], ["O", 0.1911, 0.8395, 0.8664], ["O", 0.2201, 0.9315, 0.1678], ["Y", 0.8685, 0.7615, 0.61], ["Y", 0.9463, 0.255, 0.6856], ["O", 0.7311, 0.8771, 0.524], ["O", 0.4277, 0.2059, 0.1727], ["O", 0.2958, 0.5728, 0.5895], ["O", 0.186, 0.5511, 0.7864], ["O", 0.3335, 0.3766, 0.8939], ["Y", 0.4078, 0.9657, 0.6088], ["O", 0.9311, 0.3463, 0.2827], ["O", 0.9765, 0.8248, 0.1937], ["Y", 0.3924, 0.4866, 0.7413], ["Dy", 0.3553, 0.6911, 0.4622], ["O", 0.7278, 0.773, 0.0079], ["O", 0.402, 0.0924, 0.4513], ["O", 0.7776, 0.5173, 0.9774], ["O", 0.3768, 0.3054, 0.6481], ["O", 0.8634, 0.415, 0.7629], ["O", 0.0311, 0.4615, 0.9847], ["O", 0.5035, 0.739, 0.0547], ["O", 0.0013, 0.9777, 0.9513], ["O", 0.6562, 0.1526, 0.4834], ["Y", 0.6413, 0.7645, 0.4072], ["O", 0.4568, 0.6286, 0.8439], ["Dy", 0.8585, 0.9563, 0.2939], ["Dy", 0.6147, 0.4679, 0.296], ["O", 0.535, 0.0795, 0.688], ["Dy", 0.6008, 0.896, 0.1134], ["O", 0.4693, 0.9624, 0.9632], ["Dy", 0.3095, 0.9515, 0.3417], ["O", 0.3543, 0.8132, 0.6948], ["O", 0.7201, 0.0073, 0.0053], ["O", 0.8554, 0.2716, 0.0099], ["Y", 0.1208, 0.4838, 0.5901], ["O", 0.7734, 0.5421, 0.2389], ["O", 0.2325, 0.0705, 0.6525], ["Y", 0.7409, 0.1636, 0.1134], ["O", 0.6883, 0.0372, 0.2409], ["O", 0.0525, 0.1982, 0.831], ["O", 0.4545, 0.9786, 0.2227], ["O", 0.258, 0.6901, 0.0339], ["Y", 0.9374, 0.5697, 0.8462], ["O", 0.1285, 0.3056, 0.643], ["O", 0.9447, 0.0669, 0.6558], ["Dy", 0.0555, 0.1906, 0.296], ["O", 0.037, 0.8561, 0.6736], ["O", 0.0058, 0.576, 0.2164], ["Y", 0.6368, 0.6381, 0.9163], ["O", 0.1575, 0.1974, 0.1406], ["O", 0.9543, 0.8412, 0.436], ["O", 0.2963, 0.4624, 0.1309], ["Y", 0.7265, 0.3433, 0.8735], ["O", 0.5353, 0.4841, 0.1251], ["O", 0.7731, 0.6309, 0.4929], ["Y", 0.2419, 0.2353, 0.7921], ["O", 0.7363, 0.2149, 0.7246]]}, "run_times": ["r²SCAN and HSE06 on the channel's crystal in our DFT code (8 atoms): 8 s on 16 vCPUs (Intel Xeon).", "melt, quench and vibrations of the glass with PET-MAD, 6 runs (100 atoms): 1,323 to 1,391 s each on 4 vCPUs (AMD EPYC, Intel Xeon).", "r²SCAN relaxation of the glass in our DFT code, 6 runs (100 atoms): 88 to 778 s each on 16 vCPUs (AMD EPYC, Intel Xeon).", "levels of the glass in our DFT code, once with HSE06 and twice with dielectric-dependent PBE0, 6 runs (100 atoms): 237 to 447 s each on 16 vCPUs (AMD EPYC, Intel Xeon).", "melt and quench of the insulator on the channel with PET-MAD, 10 runs (275 atoms): 742 to 2,177 s each on 16 vCPUs (AMD EPYC, Intel Xeon).", "r²SCAN relaxation of the stack in our DFT code, 10 runs (371 atoms): 262 to 1,004 s each on 16 vCPUs (AMD EPYC, Intel Xeon)."]}